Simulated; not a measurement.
{"material": "amorphous Ta₆₇Bi₂₁Al₆W₆ oxide", "family": "optical oxide films and glasses", "design": {"base": "Ta", "second": "Al", "second_percent": 6, "third": "W", "third_percent": 6, "fourth": "Bi", "fourth_percent": 21}, "nominal_atomic_percent": {"Al": 1.84, "Bi": 6.44, "O": 69.33, "Ta": 20.55, "W": 1.84}, "method": "One cell of this glass, which learned potentials quenched from the melt and DFT then relaxed. One cell's values scatter about the glass's. Springs kept the hot anions from pairing. So fast a quench leaves more disorder than a real glass has, and the composition may really crystallise or unmix. VASP then calculated the cells in r²SCAN+rVV10 at one k-point, without spin. A cell counts as relaxed if no force is over 0.15 eV/Å. A learned potential proposes how the ions follow a strain or a field, and directions in which it slides are pinned. That can leave one cell's modulus a fifth too high. The moduli are Voigt's averages, an upper bound. Neighbours are counted within 1.32 times the cation's usual distance to its three nearest anions, and their means are over the cations. The mean bond length averages each kind of bond's median. The formation energy is from the elements' crystals and molecules, whose runs had their own cutoff and k-meshes, with no correction. The electrons' responses are plain r²SCAN's. The spectrum is of independent electrons on a finer mesh, with the empty bands raised by HSE06's shift. Tauc's line is fitted where α is 30,000 to 200,000 per cm, and no gap is given where it ends well below the cells' lowest transitions. The index is at 633 nm, from ε∞ in a finite field, with that spectrum's dispersion.", "check_against_measurements": {"summary": "Against measurements on dense films and bulk glasses of oxides and oxynitrides, this method's mean error, and its root-mean-square error in a change, were: density 1% low and 5% (45 cases); Young's modulus 18% low and 21% (29 cases); index 1% high and 3% (34 cases); dielectric constant κ 3% low and 37% (76 cases); Tauc gap 13% low and 23% (31 cases, and 1 with no value). Over amorphous materials of all sorts, they were 1% high and 2% for 50 bond lengths, and 1% high and 13% for 53 coordination numbers. No formation energy or thermal conductivity was compared.", "properties": {"density": {"bar": "met", "least_change_taken_as_resolved": "12%"}, "Young's modulus": {"bar": "missed, with an error in a change of 21% (23% among films), against a bar of 11% and 64% for predicting no change", "least_change_taken_as_resolved": "26%"}, "refractive index": {"bar": "missed, with an error in a change of 4.1% among films, against a bar of 3.5% and 19% for predicting no change", "least_change_taken_as_resolved": "7%"}, "dielectric constant κ": {"bar": "missed, with an error in a change of 37% (45% among films), against a bar of 15% and 90% for predicting no change", "least_change_taken_as_resolved": "57%"}, "Tauc gap": {"bar": "missed, with an error in a change of 23%, against a bar of 9% and 39% for predicting no change", "least_change_taken_as_resolved": "26%"}, "mean bond length": {"bar": "missed, with an error in a change of 2.7% among films, against a bar of 2% and 22% for predicting no change", "least_change_taken_as_resolved": "4%"}, "mean coordination number": {"bar": "missed, with an error in a change of 13% (15% among films), against a bar of 10% and 69% for predicting no change", "least_change_taken_as_resolved": "17%"}}}, "atoms_in_the_cell": {"Al": 1, "Bi": 7, "O": 68, "Ta": 20, "W": 2}, "density_g_per_cm3": 8.188, "youngs_modulus_gpa": 89.111, "mean_coordination": 6.167, "mean_bond_length_angstrom": 2.078, "formation_energy_ev_per_atom": -2.69, "bulk_modulus_gpa": 72.971, "shear_modulus_gpa": 34.367, "failures": [], "structure_from_the_learned_potential": {"cubic_cell_side_angstrom": 11.222, "positions_angstrom": {"Al": [[1.696, 1.503, 8.289]], "Bi": [[9.708, 8.006, 11.066], [7.061, 3.448, 8.156], [7.616, 8.723, 4.704], [9.709, 10.893, 8.973], [2.326, 3.126, 3.16], [4.931, 6.799, 6.254], [2.878, 7.732, 10.971]], "O": [[4.975, 10.695, 5.996], [2.469, 2.526, 5.362], [5.16, 3.892, 7.375], [6.856, 5.615, 4.369], [1.135, 6.212, 6.273], [0.268, 8.498, 6.621], [2.675, 7.811, 1.858], [9.309, 6.953, 6.159], [8.161, 9.419, 0.176], [0.966, 4.553, 8.204], [6.18, 2.088, 10.282], [5.148, 1.614, 1.466], [0.657, 7.15, 9.209], [7.276, 4.434, 10.82], [4.02, 0.73, 10.43], [0.603, 2.259, 7.133], [7.662, 10.534, 5.747], [9.566, 5.854, 8.904], [5.044, 7.719, 10.994], [10.904, 5.754, 0.29], [10.91, 9.855, 10.59], [3.172, 6.514, 8.216], [0.961, 6.743, 3.683], [4.704, 9.777, 2.001], [2.184, 9.382, 8.378], [2.642, 0.513, 1.573], [7.987, 2.261, 1.09], [1.984, 5.068, 10.328], [5.463, 1.266, 7.764], [7.132, 1.123, 3.933], [1.05, 0.614, 9.607], [5.505, 7.252, 2.265], [9.824, 6.005, 3.939], [10.078, 3.921, 1.883], [2.545, 9.174, 3.932], [2.684, 9.882, 11.155], [2.862, 0.634, 7.222], [7.558, 11.103, 8.972], [1.598, 4.803, 1.918], [2.924, 4.336, 6.76], [10.287, 4.423, 6.196], [4.677, 5.001, 9.855], [0.772, 4.064, 4.299], [4.899, 9.982, 8.675], [10.929, 7.569, 1.761], [9.002, 8.586, 8.713], [0.56, 10.108, 1.784], [7.661, 2.042, 6.665], [5.465, 8.57, 4.662], [7.279, 9.382, 2.648], [5.094, 2.035, 5.299], [9.458, 1.041, 10.563], [6.867, 6.507, 9.079], [5.856, 10.457, 11.196], [10.547, 3.474, 10.335], [5.314, 4.877, 1.106], [9.624, 1.43, 2.597], [0.475, 1.496, 0.848], [4.216, 4.089, 3.506], [8.685, 3.366, 4.41], [6.879, 7.817, 6.801], [6.782, 3.637, 2.596], [4.087, 6.512, 4.121], [3.405, 8.364, 6.466], [10.885, 8.851, 4.223], [2.999, 2.696, 8.646], [7.711, 5.143, 6.911], [7.399, 7.044, 0.574]], "Ta": [[10.072, 2.327, 0.551], [1.021, 3.875, 6.231], [4.132, 8.33, 3.304], [6.589, 8.847, 1.043], [11.18, 5.195, 9.711], [11.166, 5.497, 2.23], [5.467, 5.381, 3.079], [8.298, 7.075, 7.908], [11.072, 7.193, 5.23], [3.909, 2.527, 6.666], [8.786, 5.054, 5.313], [1.109, 10.985, 0.116], [6.49, 0.781, 5.9], [0.96, 8.641, 2.847], [6.095, 6.067, 10.724], [3.066, 4.678, 8.866], [6.342, 3.186, 0.648], [1.625, 7.71, 7.706], [3.725, 10.111, 7.262], [5.863, 0.311, 9.458]], "W": [[8.15, 2.288, 3.08], [4.243, 0.153, 0.896]]}}, "structure_relaxed_by_dft": {"cubic_cell_side_angstrom": 11.001, "positions_angstrom": {"Al": [[1.117, 2.428, 8.604]], "Bi": [[9.635, 8.286, 10.509], [7.073, 3.595, 8.574], [7.226, 8.88, 4.981], [9.211, 0.475, 7.987], [1.914, 2.481, 3.16], [4.67, 6.55, 6.016], [3.182, 7.622, 10.417]], "O": [[5.424, 10.377, 5.786], [2.339, 2.664, 5.367], [4.971, 3.928, 7.833], [6.452, 5.33, 4.474], [1.37, 6.283, 5.978], [0.037, 8.302, 6.412], [2.664, 7.337, 1.512], [8.756, 7.012, 5.774], [8.219, 9.624, 0.313], [1.161, 4.746, 8.072], [6.119, 2.035, 10.15], [4.98, 1.37, 1.599], [0.799, 7.283, 9.082], [7.313, 4.212, 0.068], [3.945, 0.789, 10.243], [0.323, 2.631, 7.035], [8.02, 10.697, 6.209], [9.64, 5.817, 8.709], [5.359, 7.757, 10.835], [10.11, 4.767, 0.281], [10.539, 10.098, 9.804], [3.182, 6.62, 8.006], [0.841, 6.292, 3.507], [4.498, 9.422, 1.914], [2.15, 9.493, 7.987], [2.335, 0.58, 1.476], [8.019, 1.76, 1.331], [2.13, 5.338, 10.23], [5.293, 1.205, 7.649], [7.156, 1.066, 4.078], [1.255, 0.889, 9.382], [5.333, 6.467, 1.987], [9.368, 5.768, 3.609], [9.576, 3.407, 2.182], [2.362, 8.652, 3.589], [2.612, 9.761, 10.872], [3.038, 0.692, 6.622], [7.459, 10.846, 8.92], [1.286, 4.01, 1.707], [3.046, 4.451, 6.585], [10.253, 5.062, 5.904], [4.616, 5.432, 9.927], [0.535, 3.873, 4.131], [4.785, 9.713, 8.533], [0.064, 6.725, 1.233], [8.724, 8.391, 8.511], [0.329, 9.412, 1.22], [7.739, 2.035, 7.091], [5.23, 8.063, 4.408], [7.083, 9.166, 2.782], [5.278, 2.443, 5.467], [8.876, 2.139, 9.677], [6.996, 6.131, 9.261], [5.754, 10.327, 0.052], [0.193, 3.299, 9.837], [5.071, 4.27, 1.077], [9.82, 0.995, 3.475], [10.87, 1.335, 0.678], [3.81, 3.49, 3.258], [8.617, 3.235, 4.65], [6.48, 7.624, 6.889], [6.649, 3.39, 2.788], [3.807, 6.032, 3.9], [3.294, 8.349, 6.16], [10.511, 8.363, 3.766], [2.845, 2.815, 8.522], [7.705, 4.984, 6.895], [7.564, 7.07, 0.721]], "Ta": [[9.78, 2.765, 0.176], [1.031, 4.101, 6.033], [3.945, 7.802, 2.994], [6.721, 8.826, 1.029], [0.2, 5.348, 9.658], [10.854, 5.023, 2.279], [5.124, 4.736, 3.04], [7.987, 6.843, 7.827], [10.697, 6.904, 5.087], [3.821, 2.543, 6.67], [8.282, 5.046, 5.06], [0.913, 10.855, 10.87], [6.564, 0.987, 5.954], [0.854, 8.07, 2.44], [6.104, 5.894, 0.08], [3.255, 4.787, 8.675], [6.306, 2.742, 0.946], [1.589, 7.797, 7.397], [3.8, 10.032, 6.981], [5.73, 0.253, 9.336]], "W": [[8.491, 2.035, 3.214], [3.945, 0.002, 0.869]]}}, "run_times": ["melt and quench on the learned potential PET-MAD-S 1.6 (with VASP's single points, to correct its pressure), 6 runs (98 to 100 atoms): 5,979 to 11,066 s each on 4 vCPUs (AMD EPYC, Intel Xeon).", "r²SCAN+rVV10 relaxation in VASP, 6 runs (98 to 100 atoms): 762 to 2,981 s each on 16 vCPUs (AMD EPYC).", "r²SCAN response to a field in VASP, 4 runs (98 to 100 atoms): 1,279 to 2,554 s each on 16 vCPUs (AMD EPYC, Intel Xeon).", "r²SCAN response to a field in VASP (again, by damped steps, as the Born charges had missed their sum rule), 3 runs (98 to 100 atoms): 2,500 to 5,343 s each on 16 vCPUs (AMD EPYC, Intel Xeon).", "r²SCAN+rVV10 force constants in VASP, 4 runs (98 to 100 atoms): 496 to 626 s each on 16 vCPUs (AMD EPYC).", "r²SCAN+rVV10 elastic constants in VASP, 5 runs (98 atoms): 927 to 1,446 s each on 16 vCPUs (AMD EPYC, Intel Xeon).", "HSE06 levels in VASP, 4 runs (98 to 100 atoms): 303 to 327 s each on 16 vCPUs (AMD EPYC).", "r²SCAN optical spectrum in VASP, 4 runs (98 to 100 atoms): 769 to 1,147 s each on 16 vCPUs (AMD EPYC, Intel Xeon).", "r²SCAN+rVV10 elastic constants in VASP, with no result: 950 s on 16 vCPUs (Intel Xeon)."]}